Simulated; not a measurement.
{"what": "the Si 2p XPS line at a defect", "defect": "interstitial H", "place": "1.3 Å into the Si from interface 1, the (001) interface of Si₀.₇₅Ge₀.₂₅ under Si", "stack": "Si on Si₀.₇₅Ge₀.₂₅(001)", "series": ["XPS lines: interstitial H beside site 125 in a stack of Si₀.₇₅Ge₀.₂₅ on Si(001), and in stacks of the same bonding, by the lattice in the plane", "XPS lines: interstitial H in a stack of Si on Si₀.₇₅Ge₀.₂₅(001), by its depth at interface 1, the (001) interface of Si₀.₇₅Ge₀.₂₅ under Si"], "model": "The clean cell has 240 atoms and is 12.3 × 12.3 Å in the plane. It repeats 16 Å of Si₀.₇₅Ge₀.₂₅ and 16 Å of Si, with no vacuum. The cell is a coherent (001) superlattice of 16 Å of Si₀.₇₅Ge₀.₂₅ and 16 Å of Si, with Si₀.₇₅Ge₀.₂₅'s r²SCAN lattice constant in the plane (a = 5.495 Å). The Si is stretched by 0.9%. The alloy is quasi-random, with nearly its mean composition in each plane, and its band edges are those of a small cell that was chosen to match larger random ones'. It was built from the ideal lattices, and r²SCAN relaxed its atoms and, with the alloy ordered, its period.", "method": "XPS binding energies by ΔSCF in VASP 6.6.1, with plane waves to 420 eV and PAW potentials, in the screened hybrid HSE06, the meta-GGA r²SCAN and the GGA PBEsol, each self-consistent. A binding energy is the total energy with one core electron taken from one atom, less the ground state's, with the atoms held. The valence electrons relax about the hole. The hole is spherical and has no spin, and the other core electrons are frozen, so there are no multiplets, spin–orbit splittings, satellites or widths. The structures were relaxed beforehand in our DFT code's HSE06. The runs have the one k-point (¼, ¼, ¼). The electron leaves the cell, and the hole's periodic images are removed by this study's own solution of Komsa and Pasquarello's model, with the layers' calculated optical permittivities. That leaves a lone hole at its nearest interface, with the thick layer on each side going on for ever, and with any layer of under 8.5 Å between them as it is. No layer has free carriers. The defect has the lowest form that a search found near its site, from starts that were built by rule or proposed by learned potentials. It's named as it was built, and its bonds show what it became. Only a few of the added and near atoms have a hole. Most near ones were picked for a bond to an added atom or for the largest change of their potential in our DFT code, so they aren't typical. Each charge has the spin that a search for lower electronic states found in our DFT code, and keeps it with the hole. Of the charges that stayed at the defect, those given are up to three that HSE06 has lowest as the Fermi level crosses the gap of Si₀.₇₅Ge₀.₂₅, with the one at its top, and the neutral one of a bare O vacancy. None under −4 was tried, and those over +4 only for some impurities and added protons. The defect's own images are removed by that model too, with static permittivities, and its cell is lined up with the clean stack at the far atoms. The PAW files are Ge_d_GW, H and Si_GW. VASP's warning from BRMIX comes once, as a charged cell's run starts from neutral atoms' densities, and is harmless there. Where mixing didn't settle, a run went on by direct minimisation, and any error from FEXCP is that first try's.", "known_errors": "Against measurements, this study's HSE06 values (r²SCAN's at metals) were off on average by 0.32 eV (28.4%) in 55 shifts of atoms at interfaces or defects (with the right sign in 50 of the 51 of 0.3 eV or more), 0.33 eV (12.1%) in 16 shifts between layers (with the right sign in 16 of the 16 of 0.3 eV or more) and 0.42 eV (42% of a typical shift of 1 eV) in 38 lines counted from another element's or from a metal's Fermi level. Our marks are 25% with nine right signs in ten for each of the first two groups, and 0.5 eV for the third. By those, the first misses. Without GeO₂'s values, whose miss led us to change Ge's PAW file, the first group was 0.29 eV (26.6%) off, and the first misses. 49 more measured values have no calculated one. A measured peak's assignment to a bonding is itself often inferred, and some were measured on another shell, as Ga's and Ge's 3d. Of the shifts in the first two groups, Si's 36 were 0.20 eV (10.8%) off. As a test of the frozen core, HSE06's shifts between gas molecules were set against all-electron ΔSCF in PySCF: Si 2p was, on average over 5 shifts, 0.26 eV (12%) too large. In r²SCAN, a cell of twice the area moved six shifts in three clean stacks by up to 0.04 eV (4% of a shift of 1 eV), and a 4 × 4 mesh of k-points by up to 0.01. A shift between two layers includes this model's interface dipole. Its error can only be judged from the band offsets, which have the functional's own error too. Over this study's defects the size checks average 0.02, 0.03 and 0.07 eV at charges 0, ±1 and ±2 (about 9, 3 and 6% of the initial-state changes), though far-reaching forms have none. At ±3 and ±4, where few have one, the correction for the defect's images averages 0.4 eV (25%). No higher charge has one, so those are the least sure. ", "notes": ["No value is given where the hole pulls an empty level under the filled ones, and draws electrons into it, which sudden photoemission need not do. That is so in HSE06, r²SCAN and PBEsol for Si140 in charge +1 and Si125 in charge +1."], "conventions": "A shift is positive where the binding energy is higher, and counts from a layer's mean line in the clean stack: Si 2p from that of the Si₀.₇₅Ge₀.₂₅. A mean line is that of the layer's regular inner atoms, with their mean initial state and the mean screening of up to three of them. A shift's initial-state part is that of the core's Kohn–Sham level in the ground state, and its final-state part is the rest, which comes from how the hole is screened. Each binding energy is calculated as a difference from the same line in a gas, and put on an absolute scale by the measured Si 2p at 107.3 eV in SiH₄ (as given in Ozaki, arXiv:1607.05544, 2016). A shift uses no measured value. The valence edge of Si₀.₇₅Ge₀.₂₅ is its bulk's, at the layer's middle in the clean stack, in each functional's own bands, and a crystal's includes spin–orbit coupling. Its distance from this cell's last filled level is our DFT code's, with r²SCAN's for PBEsol. A measurement from the Fermi level is higher by that level's height over the edge. An IAO charge is an atom's charge in our DFT code's intrinsic atomic orbitals, in HSE06, without the hole. Atoms keep their numbers in the clean stack. A depth counts from the plane that divides two layers, which an interface's own atoms can lie on either side of. Interface 1 is the (001) interface of Si₀.₇₅Ge₀.₂₅ under Si. Interface 2 is the (001) interface of Si under Si₀.₇₅Ge₀.₂₅. Added atoms follow the last. A change is an atom's binding energy with the defect, less its own in the clean stack. Places in Å count from the defect's centre, with z across the layers. A size check is what a cell of twice the area, relaxed again, would add to a line's initial-state part, going by the potential at that atom in our DFT code's HSE06. The values don't include it.", "mean_lines_of_the_clean_stack": [{"line": "Si 2p", "layer": "Si₀.₇₅Ge₀.₂₅", "inner_atoms": 60, "of_which_a_hole_counts_in_the_mean": 1, "shift_eV": "the zero", "Si 2p binding energy from the valence edge of Si₀.₇₅Ge₀.₂₅, eV": {"HSE06": 99.35, "r²SCAN": 99.48, "PBEsol": 99.8}, "standard_deviation_of_their_initial_state_shifts_in_PBEsol_eV": 0.05, "slope_of_the_layer's_initial_state_shifts_along_z_in_PBEsol_eV_per_nm": 0.0, "part of the line that is screening by the other layers, in the continuum model, eV": 0.0}, {"line": "Si 2p", "layer": "Si", "inner_atoms": 80, "of_which_a_hole_counts_in_the_mean": 1, "shift_eV": {"HSE06": 0.0, "r²SCAN": 0.0, "PBEsol": 0.0}, "Si 2p binding energy from the valence edge of Si₀.₇₅Ge₀.₂₅, eV": {"HSE06": 99.36, "r²SCAN": 99.48, "PBEsol": 99.8}, "standard_deviation_of_their_initial_state_shifts_in_PBEsol_eV": 0.0, "slope_of_the_layer's_initial_state_shifts_along_z_in_PBEsol_eV_per_nm": 0.0, "part of the line that is screening by the other layers, in the continuum model, eV": 0.0}], "the_same_atoms_in_the_clean_stack": [{"atom": "Si140", "place": "2.0 Å into the Si from interface 1", "bonds_angstrom": {"Si130": 2.364, "Si150": 2.364, "Si145": 2.369, "Si125": 2.372}, "iao_charge": 0.0, "Si 2p shift, eV": {"HSE06": 0.01, "r²SCAN": 0.01, "PBEsol": 0.01}, "parts_of_PBEsol's_shift_eV": {"initial_state": -0.02, "final_state": 0.03}}, {"atom": "Si126", "place": "0.7 Å into the Si from interface 1", "bonds_angstrom": {"Si113": 2.361, "Si133": 2.366, "Si116": 2.368, "Si136": 2.372}, "iao_charge": 0.0, "Si 2p shift, eV": {"HSE06": 0.01, "r²SCAN": 0.0, "PBEsol": 0.0}, "parts_of_PBEsol's_shift_eV": {"initial_state": -0.02, "final_state": 0.02}}, {"atom": "Si125", "place": "0.7 Å into the Si from interface 1", "bonds_angstrom": {"Si115": 2.363, "Si131": 2.366, "Si116": 2.367, "Si140": 2.372}, "iao_charge": 0.0, "Si 2p shift, eV": {"HSE06": 0.01, "r²SCAN": 0.0, "PBEsol": 0.01}, "parts_of_PBEsol's_shift_eV": {"initial_state": -0.02, "final_state": 0.03}}], "with_the_defect": [{"charge": "+1", "net_spin_moment_mu_B": 0, "Fermi levels at which our DFT code's HSE06 has it lowest of the charges that stayed at the defect, in eV over the valence edge of Si₀.₇₅Ge₀.₂₅ where that layer comes nearest, in a gap of 1.01 eV": [0.0, 0.58], "place": "1.3 Å into the Si from interface 1", "new_bonds_angstrom": {"Si125–H241": 1.6, "Si140–H241": 1.6}, "broken_bonds_angstrom": {"Si125–Si140": 3.19}, "atoms_with_a_hole": [{"atom": "Si140", "which": "bonded to the added H", "place": "2.3 Å into the Si from interface 1", "bonds_angstrom": {"H241": 1.596, "Si150": 2.341, "Si130": 2.341, "Si145": 2.348}, "iao_charge": 0.23, "size_check_eV": 0.0}, {"atom": "Si126", "which": "4.1 Å from the defect's centre", "place": "0.7 Å into the Si from interface 1", "bonds_angstrom": {"Si113": 2.363, "Si136": 2.364, "Si133": 2.367, "Si116": 2.369}, "iao_charge": 0.0, "Si 2p shift, eV": {"HSE06": 0.31, "r²SCAN": 0.29, "PBEsol": 0.25}, "parts_of_PBEsol's_shift_eV": {"initial_state": 0.23, "final_state": 0.02}, "change_eV": {"HSE06": 0.3, "r²SCAN": 0.28, "PBEsol": 0.24}, "parts_of_PBEsol's_change_eV": {"initial_state": 0.25, "final_state": -0.01}, "size_check_eV": 0.0}, {"atom": "Si125", "which": "bonded to the added H", "place": "0.4 Å into the Si from interface 1", "bonds_angstrom": {"H241": 1.596, "Si115": 2.342, "Si131": 2.343, "Si116": 2.348}, "iao_charge": 0.23, "size_check_eV": 0.0}], "near_atoms_angstrom": {"H241": [0.0, 0.0, 0.0], "Si125": [-0.4, 1.29, -0.86], "Si140": [0.43, -1.19, 0.97], "Si115": [-2.22, 0.39, -2.03], "Si130": [1.0, -2.82, -0.61], "Si116": [1.59, 1.6, -2.05], "Si145": [-1.57, -1.55, 2.15], "Si150": [2.23, -0.27, 2.16], "Si131": [-0.94, 2.88, 0.78], "Si110": [2.13, -0.3, -3.34], "Ge120": [-0.9, -3.35, -1.96], "Ge105": [-1.53, -1.46, -3.39], "Si112": [2.8, -2.12, -1.98], "Si128": [-3.99, -0.26, -0.61], "Si135": [-3.37, -2.11, 0.73], "Si126": [3.39, 2.18, -0.62], "Si155": [-2.13, 0.35, 3.46]}, "PBEsol's initial-state changes of the near atoms' lines, with no hole, eV": {"Si125 2p": 0.86, "Si140 2p": 0.86, "Si115 2p": 0.31, "Si130 2p": 0.3, "Si116 2p": 0.33, "Si145 2p": 0.33, "Si150 2p": 0.33, "Si131 2p": 0.32, "Si110 2p": 0.27, "Ge120 2p": 0.26, "Ge105 2p": 0.26, "Si112 2p": 0.27, "Si128 2p": 0.26, "Si135 2p": 0.26, "Si126 2p": 0.25, "Si155 2p": 0.27}}, {"charge": "−1", "net_spin_moment_mu_B": 0, "Fermi levels at which our DFT code's HSE06 has it lowest of the charges that stayed at the defect, in eV over the valence edge of Si₀.₇₅Ge₀.₂₅ where that layer comes nearest, in a gap of 1.01 eV": [0.58, 1.01], "place": "1.9 Å into the Si from interface 1", "new_bonds_angstrom": {"Si126–H241": 1.7}, "atoms_with_a_hole": [{"atom": "Si140", "which": "2.9 Å from the defect's centre", "place": "2.0 Å into the Si from interface 1", "bonds_angstrom": {"Si130": 2.359, "Si150": 2.362, "Si125": 2.367, "Si145": 2.37}, "iao_charge": 0.01, "Si 2p shift, eV": {"HSE06": -0.29, "r²SCAN": -0.28, "PBEsol": -0.24}, "parts_of_PBEsol's_shift_eV": {"initial_state": -0.26, "final_state": 0.02}, "change_eV": {"HSE06": -0.3, "r²SCAN": -0.29, "PBEsol": -0.24}, "parts_of_PBEsol's_change_eV": {"initial_state": -0.24, "final_state": 0.0}, "size_check_eV": 0.01}, {"atom": "Si126", "which": "bonded to the added H", "place": "0.9 Å into the Si from interface 1", "bonds_angstrom": {"H241": 1.698, "Si133": 2.346, "Si116": 2.346, "Si136": 2.351, "Si113": 2.541}, "iao_charge": 0.07, "Si 2p shift, eV": {"HSE06": -0.43, "r²SCAN": -0.42, "PBEsol": -0.38}, "parts_of_PBEsol's_shift_eV": {"initial_state": -0.42, "final_state": 0.04}, "change_eV": {"HSE06": -0.44, "r²SCAN": -0.43, "PBEsol": -0.38}, "parts_of_PBEsol's_change_eV": {"initial_state": -0.4, "final_state": 0.02}, "size_check_eV": 0.0}, {"atom": "Si125", "which": "2.5 Å from the defect's centre", "place": "0.7 Å into the Si from interface 1", "bonds_angstrom": {"Si116": 2.356, "Si131": 2.363, "Si115": 2.366, "Si140": 2.367}, "iao_charge": 0.02, "Si 2p shift, eV": {"HSE06": -0.35, "r²SCAN": -0.35, "PBEsol": -0.3}, "parts_of_PBEsol's_shift_eV": {"initial_state": -0.32, "final_state": 0.02}, "change_eV": {"HSE06": -0.36, "r²SCAN": -0.35, "PBEsol": -0.3}, "parts_of_PBEsol's_change_eV": {"initial_state": -0.3, "final_state": 0.0}, "size_check_eV": 0.01}], "near_atoms_angstrom": {"H241": [0.0, 0.0, 0.0], "Si126": [1.31, 0.42, -0.99], "Si141": [-0.84, 1.76, 1.5], "Si150": [0.38, -1.92, 1.51], "Si125": [-2.08, -0.69, -1.2], "Si136": [1.0, 2.43, 0.19], "Si116": [-0.29, -0.12, -2.62], "Si133": [2.25, -1.38, 0.18], "Si156": [-0.23, -0.08, 2.86], "Si140": [-1.46, -2.52, 0.16], "Si131": [-2.69, 1.14, 0.17], "Si113": [3.3, 1.06, -2.43], "Si101": [-0.87, 1.72, -3.96], "Si110": [0.34, -1.97, -3.92], "Si146": [2.84, 3.0, 1.53], "Si143": [4.07, -0.72, 1.52], "Si121": [0.41, 4.25, -1.17]}, "PBEsol's initial-state changes of the near atoms' lines, with no hole, eV": {"Si126 2p": -0.4, "Si141 2p": -0.3, "Si150 2p": -0.29, "Si125 2p": -0.3, "Si136 2p": -0.41, "Si116 2p": -0.4, "Si133 2p": -0.4, "Si156 2p": -0.23, "Si140 2p": -0.24, "Si131 2p": -0.24, "Si113 2p": -0.48, "Si101 2p": -0.23, "Si110 2p": -0.23, "Si146 2p": -0.22, "Si143 2p": -0.21, "Si121 2p": -0.22}}], "agreement_of_the_functionals_on_the_changes": {"margin": 0.1, "all methods": {"on_each_atom's_sign": {"agree": 4, "disagree": 0}, "on_each_pair's_order": {"agree": 4, "disagree": 0, "too_close_to_tell": 2}}, "r²SCAN against HSE06": {"on_each_atom's_sign": {"agree": 4, "disagree": 0}, "on_each_pair's_order": {"agree": 4, "disagree": 0, "too_close_to_tell": 2}, "mean_difference": 0.0025, "mean_absolute_difference_as_percent_of_the_mean_size": 3.6, "mean_absolute_difference_in_changes_between_atoms_as_percent_of_their_mean_size": 3.9}, "PBEsol against HSE06": {"on_each_atom's_sign": {"agree": 4, "disagree": 0}, "on_each_pair's_order": {"agree": 4, "disagree": 0, "too_close_to_tell": 2}, "mean_difference": 0.03, "mean_absolute_difference_as_percent_of_the_mean_size": 17.1, "mean_absolute_difference_in_changes_between_atoms_as_percent_of_their_mean_size": 15.8}}, "median minutes for one hole on 32 CPUs, with each functional starting from the last one's orbitals": {"PBEsol": 4.1, "r²SCAN": 7.0, "HSE06": 26.8}, "run_times": ["single points of the ground state in VASP, in PBEsol, then r²SCAN, then HSE06, 3 runs (240 to 241 atoms): 3,382 to 4,216 s each on 32 vCPUs (AMD EPYC, Intel Xeon).", "single points with a core hole in VASP, in PBEsol, then r²SCAN, then HSE06, 11 runs (240 to 241 atoms): 1,506 to 3,065 s each on 32 vCPUs (AMD EPYC, Intel Xeon)."]}